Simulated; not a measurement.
{"formula": "Na5Ti2Si2O9(PO4)", "space_group": "P-1", "property": "elastic stiffness", "method": {"name": "r²SCAN, from the stresses under strains of about 1% with the atoms relaxed, at 0 K", "program": "dft", "known_error": "In our tests of r²SCAN on semiconductors and insulators without moments, the bulk modulus was typically 6% from the measured one (167 crystals), and the shear modulus 4%, mostly too high (57)."}, "notes": ["The constants are the independent ones, in Voigt's notation, with x along a and y in the plane of a and b.", "The first three moduli are a polycrystal's, as Hill's means of Reuss's and Voigt's bounds, and they give the sound speeds and the Debye temperature. The hydrostatic bulk modulus is a single crystal's, in the limit of zero pressure. The minimum conductivity is Cahill's estimate of what vibrations alone would carry in the same solid fully disordered, at high temperature, and isn't the crystal's.", "An elastically stable crystal can still have unstable vibrations.", "The remaining notes are on the crystal's structure and ground state.", "In a wide-gap oxide of Ti, V, Nb, Ta, Mo or W, the gap in r²SCAN is typically 0 to 15% below the measured edge of absorption, by our tests."], "values": {"bulk_modulus_GPa": 93.7, "shear_modulus_GPa": 51.5, "young_modulus_GPa": 131, "poisson_ratio": 0.27, "elastically_stable": true, "elastic_constants_GPa": {"C11": 197, "C12": 73.9, "C13": 40.6, "C22": 188, "C23": 64.3, "C33": 130, "C44": 51.7, "C55": 39.3, "C66": 61.8, "C14": 4.5, "C15": 4.8, "C16": -4.6, "C24": 13.2, "C25": -2.8, "C26": -7.3, "C34": 6.0, "C35": -3.3, "C36": 0.8, "C45": -0.8, "C46": -1.0, "C56": 2.4}, "density_g_per_cm3": 3.11, "hydrostatic_bulk_modulus_GPa": 90.4, "bulk_modulus_bounds_GPa": [90.4, 96.9], "shear_modulus_bounds_GPa": [50.0, 52.9], "universal_anisotropy_index": 0.36, "bulk_over_shear_modulus": 1.82, "young_moduli_along_x_y_z_GPa": [165, 138, 106], "linear_compressibilities_along_x_y_z_per_TPa": [3.08, 2.29, 5.69], "longitudinal_sound_speed_km_per_s": 7.22, "transverse_sound_speed_km_per_s": 4.07, "mean_sound_speed_km_per_s": 4.53, "debye_temperature_K": 593, "minimum_lattice_thermal_conductivity_W_per_m_K": 1.7}, "measured": ["Measured on Na5Ti2(Si2O7)(PO4)O2 (lomonosovite, P1): density 3.15 g/cm³."], "structure": {"cell": {"a": 5.393, "b": 7.086, "c": 14.453, "alpha": 99.94, "beta": 96.61, "gamma": 90.6}, "sites": [["Na", "2i", 0.1753, 0.4223, 0.2323], ["Na", "2i", 0.2431, 0.7414, 0.4166], ["Na", "2i", 0.2425, 0.1192, 1.0024], ["Na", "2i", 0.3229, 0.0316, 0.638], ["Na", "2i", 0.3261, 0.5401, 0.6032], ["Ti", "2i", 0.1729, 0.9299, 0.2216], ["Ti", "2i", 0.2229, 0.6176, 0.0105], ["Si", "2i", 0.3233, 0.7953, 0.8233], ["Si", "2i", 0.3529, 0.3585, 0.8019], ["P", "2i", 0.1778, 0.2263, 0.4311], ["O", "2i", 0.0524, 0.8721, 0.7919], ["O", "2i", 0.082, 0.4236, 0.0682], ["O", "2i", 0.0986, 0.2388, 0.7562], ["O", "2i", 0.1022, 0.7753, 0.5592], ["O", "2i", 0.1374, 0.829, 0.0911], ["O", "2i", 0.2345, 0.0343, 0.3647], ["O", "2i", 0.2511, 0.4014, 0.3888], ["O", "2i", 0.3197, 0.5703, 0.7687], ["O", "2i", 0.3313, 0.2304, 0.5279], ["O", "2i", 0.3606, 0.7999, 0.9358], ["O", "2i", 0.4121, 0.3937, 0.9173], ["O", "2i", 0.411, 0.7278, 0.2501], ["O", "2i", 0.4541, 0.0942, 0.2113]], "relaxed_in": "r²SCAN", "starting_structure": "a calculated one from the Materials Project"}, "ground_state": {"method": "r²SCAN", "program": "dft", "energy_above_hull_meV_per_atom": 0, "magnetic_order": "none"}, "run_times": {"this_property": ["r²SCAN relaxation in a fixed cell for the elastic constants, 13 runs (46 atoms, 40 k-points): from 25 s (4 steps) to 68 s (8 steps) on 16 vCPUs (AMD EPYC), summing to 10 min."]}}